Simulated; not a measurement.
{"formula": "Y6RhP2S3", "space_group": "C2/m", "property": "Bader charges", "method": {"name": "r²SCAN, with Bader's analysis of the density", "program": "our DFT code", "known_error": "In our tests on over 100 crystals, our DFT code's and VASP's mean charges of an element differed by 0.01 e in the median, and by about 0.3 e at most, in perchlorates, where our DFT code's match a calculation with all the electrons."}, "notes": ["Sites are numbered by element in the order of the structure's list, and are given only where an element's atoms differ by 0.05 e or more.", "A Bader charge is not an oxidation state: in a salt it's usually smaller, and in an alloy it also counts how the atoms share the space.", "Our own script averages the atoms' charges, and gives any maximum of the density on a bond between two like atoms of a non-metal or metalloid to those atoms.", "Electrons between the atoms, as in an electride, count as an atom's unless the density has a maximum there."], "values": {"mean_charges_e": {"Y": 1.79, "Rh": -2.05, "P": -1.99, "S": -1.57}, "charges_of_unlike_sites_e": {"Y1": 1.79, "Y2": 1.82, "Y3": 1.76}, "mean_basin_volumes_Å3": {"Y": 15.2, "Rh": 31.3, "P": 29.9, "S": 28.2}}, "structure": {"cell": {"a": 17.335, "b": 3.949, "c": 8.022, "beta": 103.64}, "sites": [["Y", "4i", 0.1626, 0, 0.0868], ["Y", "4i", 0.1692, 0, 0.579], ["Y", "4i", 0.4994, 0, 0.7541], ["Rh", "2a", 0, 0, 0], ["P", "4i", 0.3337, 0, 0.6652], ["S", "2c", 0, 0, 0.5], ["S", "4i", 0.3303, 0, 0.1674]], "relaxed_in": "r²SCAN", "starting_structure": "a calculated one from the Alexandria database"}, "ground_state": {"method": "r²SCAN", "program": "our DFT code", "energy_above_hull_meV_per_atom": 60, "magnetic_order": "none"}, "run_times": {"this_property": ["Our DFT code, r²SCAN single point with Bader charges (12 atoms, 405 k-points): 17 s on 16 vCPUs (AMD EPYC)."]}}